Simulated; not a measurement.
{"formula": "NaScSn2Cl8", "space_group": "P2/m", "property": "Bader charges", "method": {"name": "r²SCAN+rVV10, with Bader's analysis of the density", "program": "our DFT code", "known_error": "In our tests on over 100 crystals, our DFT code's and VASP's mean charges of an element differed by 0.01 e in the median, and by about 0.3 e at most, in perchlorates, where our DFT code's match a calculation with all the electrons."}, "notes": ["Sites are numbered by element in the order of the structure's list, and are given only where an element's atoms differ by 0.05 e or more.", "A Bader charge is not an oxidation state: in a salt it's usually smaller, and in an alloy it also counts how the atoms share the space.", "Our own script averages the atoms' charges, and gives any maximum of the density on a bond between two like atoms of a non-metal or metalloid to those atoms.", "The values leave out spin–orbit coupling.", "The remaining notes are on the crystal's structure and ground state.", "The gap of a halide in r²SCAN+rVV10 is typically 25 to 35% too narrow, by our tests."], "structure": {"cell": {"a": 6.247, "b": 7.88, "c": 6.639, "beta": 92.18}, "sites": [["Na", "1a", 0, 0, 0], ["Sc", "1b", 0, 0.5, 0], ["Sn", "2l", 0.5, 0.2561, 0.5], ["Cl", "2m", 0.2687, 0, 0.648], ["Cl", "2n", 0.2008, 0.5, 0.6884], ["Cl", "4o", 0.2391, 0.2687, 0.1402]], "relaxed_in": "r²SCAN+rVV10", "starting_structure": "a calculated one from the Alexandria database"}, "values": {"mean_charges_e": {"Na": 0.89, "Sc": 2.02, "Sn": 1.37, "Cl": -0.71}, "charges_of_unlike_sites_e": {"Cl1": -0.67, "Cl2": -0.7, "Cl3": -0.72}, "mean_basin_volumes_Å3": {"Na": 9.4, "Sc": 9.7, "Sn": 22.2, "Cl": 32.6}}, "ground_state": {"method": "r²SCAN+rVV10", "program": "our DFT code", "energy_above_hull_meV_per_atom": 47, "magnetic_order": "none"}, "run_times": {"this_property": ["Our DFT code, r²SCAN+rVV10 single point with Bader charges (12 atoms, 120 k-points): 17 s on 16 vCPUs (Intel Xeon)."]}}